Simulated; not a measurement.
{"series": "Knocking Si, kicked with any ligands of its own, off Si(110), with one H on each top Si atom, along the normal, after a modification (6 in the cell, or 4.8 per nm²)", "what_changes": "the modifier, and with it the site", "about": "These values are gathered from the members' own records, and the series may have further members that aren't given here. A pair of members is compared in the methods that have both. The methods disagree on it if two put it in opposite orders, each by more than any stated margin, and it's otherwise too close to tell if one is within that margin. Signs are counted likewise. A percentage is null where the mean size is within the margin. Agreement between methods doesn't show that they're right.", "quantities": [{"quantity": "the least kick that takes it off, in eV", "methods_and_checks": ["Molecular dynamics in r²SCAN in VASP, on few k-points, with each threshold found to within 3%. Where surfaces are compared, each has one site, chosen for its few bonds to the host, and beside a foreign atom if any is. It needn't be the easiest site. A group's atoms all get the same velocity, and the threshold for a recoil of just one of them could be quite different. A sample was searched again in other functionals. Three thresholds in r²SCAN were checked against electron-beam damage. A threshold's largest part is the energy to free an atom, which was checked by 24 elements' cohesive energies, without zero-point or spin–orbit terms. In r²SCAN those are a mean of 0.36 eV (6%) off, and the differences between elements 0.51 eV (25%), of which 94% have the right sign. The three thresholds meet the marks that were set beforehand, but those differences miss theirs, of 20%, so a comparison between elemental solids is rough."], "members": [{"member": "H replaced by F: SiF from atom 45, with 3 bonds to Si", "note": "After a weaker kick it comes back while moving fast sideways, and might then bounce off.", "r²SCAN": 9.25}, {"member": "added H: SiH₃ from atom 86, with 1 bond to Si", "r²SCAN": 3.98}, {"member": "added HCl: SiHCl₂ from atom 43, with 1 bond to Si", "note": "Its own record lists doubts.", "r²SCAN": 4.74}, {"member": "added HF: SiF₃ from atom 79, with 1 bond to Si", "note": "After a weaker kick it comes back while moving fast sideways, and might then bounce off.", "r²SCAN": 5.75}]}, {"quantity": "the frozen removal energy, in eV", "methods_and_checks": ["In VASP, on few k-points. The energy to take the kicked atoms far away with every atom frozen, theirs and the slab's, as single points on the r²SCAN structure. The slab and the free atoms are each neutral, and each the lowest that a few starting spins led to. The other methods start from r²SCAN's electronic states, and only rVV10 has long-range dispersion. Nothing relaxes, so it's more than a desorption energy. It can't be measured."], "members": [{"member": "H replaced by F: SiF from atom 45, with 3 bonds to Si", "r²SCAN": 6.57, "r²SCAN+rVV10": 6.76, "PBEsol": 6.51, "RPBE": 5.76, "HSE06": 6.61}, {"member": "added H: SiH₃ from atom 86, with 1 bond to Si", "r²SCAN": 2.89, "r²SCAN+rVV10": 3.05, "PBEsol": 3.05, "RPBE": 2.54, "HSE06": 2.91}, {"member": "added HCl: SiHCl₂ from atom 43, with 1 bond to Si", "note": "Its own record lists doubts.", "r²SCAN": 2.88, "r²SCAN+rVV10": 3.25, "PBEsol": 2.98, "RPBE": 2.13, "HSE06": 2.74}, {"member": "added HF: SiF₃ from atom 79, with 1 bond to Si", "r²SCAN": 3.16, "r²SCAN+rVV10": 3.39, "PBEsol": 3.21, "RPBE": 2.7, "HSE06": 3.1}], "agreement": {"margin": 0.1, "all methods": {"on_each_member's_sign": {"agree": 4, "disagree": 0}, "on_each_pair's_order": {"agree": 5, "disagree": 1}}, "r²SCAN+rVV10 against r²SCAN": {"on_each_member's_sign": {"agree": 4, "disagree": 0}, "on_each_pair's_order": {"agree": 5, "disagree": 0, "too_close_to_tell": 1}, "mean_difference": 0.237, "mean_absolute_difference_as_percent_of_the_mean_size": 6.1, "mean_absolute_difference_in_changes_between_members_as_percent_of_their_mean_size": 5.9}, "PBEsol against r²SCAN": {"on_each_member's_sign": {"agree": 4, "disagree": 0}, "on_each_pair's_order": {"agree": 5, "disagree": 0, "too_close_to_tell": 1}, "mean_difference": 0.0625, "mean_absolute_difference_as_percent_of_the_mean_size": 2.4, "mean_absolute_difference_in_changes_between_members_as_percent_of_their_mean_size": 6.3}, "RPBE against r²SCAN": {"on_each_member's_sign": {"agree": 4, "disagree": 0}, "on_each_pair's_order": {"agree": 5, "disagree": 0, "too_close_to_tell": 1}, "mean_difference": -0.593, "mean_absolute_difference_as_percent_of_the_mean_size": 15.3, "mean_absolute_difference_in_changes_between_members_as_percent_of_their_mean_size": 14.7}, "HSE06 against r²SCAN": {"on_each_member's_sign": {"agree": 4, "disagree": 0}, "on_each_pair's_order": {"agree": 5, "disagree": 0, "too_close_to_tell": 1}, "mean_difference": -0.035, "mean_absolute_difference_as_percent_of_the_mean_size": 1.7, "mean_absolute_difference_in_changes_between_members_as_percent_of_their_mean_size": 5.5}}}]}